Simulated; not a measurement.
{"title": "H• breaking the last Ge–Ge back bond of (*Ge)GeBr₃, on Ge(111), with one H on each top Ge atom", "sort": "a radical's attack on the last back bond", "process": "chemical etching, by neutral molecules or atoms in a vacuum, with no ions, light or solvent", "equation": "(*Ge)GeBr₃ + H(g) → *Ge• + GeHBr₃(g)", "notation": "A star marks an atom that is bound to the rest of the solid, a dot a dangling bond, and (g) one molecule or atom in the gas.", "surface": "Ge(111), with one H on each top Ge atom. In place of one H, a further Ge atom with Br, Br and Br was bound to the surface.", "molecules": ["H, hydrogen atom"], "series": [{"series": "A radical breaks one of a surface atom's bonds (the surface: Ge(111), with one H on each top Ge atom; the site: 1; the bond: to *Ge (a back bond); the atom's end groups: Br₃; the atom's bonds to the solid: 1; the atom that the radical attacks: the reacting one; the added atom: Ge)", "what_changes": "the etchant", "here": "H"}, {"series": "A radical breaks one of a surface atom's bonds (the etchant: H; the surface: Ge(111), with one H on each top Ge atom; the site: 1; the bond: to *Ge (a back bond); the atom's bonds to the solid: 1; the atom that the radical attacks: the reacting one; the added atom: Ge)", "what_changes": "the atom's end groups", "here": "Br₃"}], "method": {"slab": "The slab was cut from the bulk crystal, with 3 bilayers and an H-capped back. The lowest bilayer and its H are held. For this record DFT relaxed all but the 27 held atoms of the slab's 75 (Ge₅₅H₁₇Br₃), in a periodic cell of 12.00 by 12.00 Å at 120° (1.25 nm²) that is 27.5 Å high.", "dft": "Plane-wave PAW DFT, with a cutoff of 510 eV (around which the plane waves fade out), a 2×2 mesh of k-points shifted from Γ by 0.5 and 0.5 of a step, Gaussian smearing of 0.01 eV and a dipole correction. Each gas is one molecule in a box, at the same cutoff. Structures were converged on r²SCAN+rVV10's own forces, to 0.03 eV/Å unless a doubt says otherwise, by our optimiser, in which a learned potential only chooses the next point. Each energy is then a single point with a search for lower electronic states, magnetic ones included. The values in HSE06-D3(BJ), rev-vdW-DF2 and RPBE are such single points on r²SCAN+rVV10's structures, and not those methods' own minima or saddles. RPBE has no dispersion term, so can put a state that dispersion binds, as it does a large adsorbed molecule, far too high.", "search": "Paths were searched with the potential PET-MAD (PET-MAD-S 1.6, learned from r²SCAN without spin), with D3(BJ) added. From 1 choice of reacting atoms it relaxed 95 poses with the bonds half made, tried to climb from 1 of them to saddles, and drove the bonds from 10 other starts, and found 7 paths, repeats included. The lowest paths, if any, were then tried in DFT. A lower path, or another reaction altogether, may exist. Any barrier between the gas and the path's start wasn't searched for in DFT. Beside those counts, a second search from 21 new starts, with another learned potential, offered DFT one further path. Paths that begin after some other reaction were refused. The lowest product was also sought by a second search, from new starts. DFT's best path from those searches began with the radical already bound, with its top at -0.65 eV from the reactants apart in r²SCAN+rVV10. In a further try DFT led the etchant to the bond along 5 open lines, which PET-MAD had helped to choose. On a line, one of the etchant's atoms was held near points 0.2 Å apart while the rest relaxed roughly, and was then let go. Saddles were sought freely from the humps of any line that ended as asked. Of 5 starts, 3 gave the step's new bonds with no other change, and 2 took the etchant to another atom or bond. The path that is given came from that try.", "clusters": "A value “on a cluster” is the slab's in HSE06-D3(BJ), plus the named method's less HSE06-D3(BJ)'s on H10Br3Ge5, which is cut from each structure around the reacting atoms, with H on its 9 cut bonds. A gas is its own cluster. Those runs are the DFT code's, all-electron and scalar-relativistic, with the functionals in x2c-TZVPPall with added diffuse functions, and with no counterpoise correction. Whatever the cluster leaves out, such as most of a molecule's binding by dispersion, stays the hybrid's. As a test of the cut, the change from r²SCAN+rVV10 to HSE06-D3(BJ) in the reaction energy differs by 0.21 eV between cluster and slab, or 35% of that value.", "zero_point_terms": "They are harmonic, from the vibrations of 9 atoms at and around the reacting bonds, with all the others held.", "warnings": "The optimiser's points go through the program's interface for dynamics, which can warn of a trajectory's energy whenever the search jumps to an unrelated structure. A real change of electronic state at a given structure shows against its single point, and is then listed as a doubt."}, "known_errors": ["For five abstractions of H from silanes and germane by H or Br atoms in the gas, whose measured activation energies are 0.03 to 0.22 eV, r²SCAN+rVV10 and HSE06-D3(BJ) gave no barrier, and CCSD(T) on r²SCAN+rVV10's paths was 67% too low, so all missed our mark. The highest step of one atom's removal didn't predict the measured activation energies of eight whole etches of Si and SiO₂, and missed our mark. Three of those, all by halogens or their atoms, had a stage for which no path to a stable product was found, and the other five were off by 0.8 eV on average (about 80%).", "In a random 44 steps with a whole barrier, a harder search from another seed moved that by a mean 0.04 eV (3%), and lowered no highest saddle by over 0.05 eV, but in two it found only a barrier 0.3 or 0.5 eV (5 or 48%) higher. Of eight with a partial or stray path, it lowered one by 1.05 eV (75% of those barriers' mean). Of 11 with no barrier, it gave a saddle in one. ", "Energies are electronic ones, extrapolated to no smearing, with no zero-point, thermal or entropy terms and no spin–orbit coupling. They hold for this slab and coverage, and the slab's size wasn't varied for this case."], "doubts": ["Semilocal DFT spreads an unpaired electron too widely, which usually lowers a radical's barriers, and can remove them."], "reacting_bonds": {"mechanism_searched": "The radical binds to the reacting Ge atom, and the bond parts. An attack on the bond's other atom is another step.", "site_and_mechanism": "directly", "bonds_to_form": ["Ge72–H76"], "bonds_to_break": ["Ge72–Ge46"]}, "outcome": "No barrier was found along this path. DFT followed it to the reacted state. It starts 0.07 eV below the reactants apart, with the gas's nearest atom 3.1 Å from one of the surface's. The etchant was led in along one line, and was let go 1.7 Å from the atom at which it was aimed. From any point to a later one the energy rose by no more than 0.06 eV. The step's largest rise is from the path's end to the products apart. A free etchant may well be drawn to another atom first.", "values": [{"quantity": "barrier from the path's start to its end", "definition": "No saddle was found, in r²SCAN+rVV10. The other methods didn't test that.", "eV": {"r²SCAN+rVV10": 0.0}}, {"quantity": "largest rise", "definition": "Each method's own largest rise from one state to a later one, between the reactants and the products, among the states that it calculated. In r²SCAN+rVV10 it's from the path's end to the products apart.", "eV": {"r²SCAN+rVV10": 0.39, "HSE06-D3(BJ)": 0.62, "rev-vdW-DF2": 0.37, "RPBE": 0.0, "ωB97M-V on a cluster": 0.55}, "agreement": "The slab's 3 methods with dispersion span 0.25 eV, or 64% of r²SCAN+rVV10's value.", "zero_point_term_to_add_eV": {"r²SCAN+rVV10": 0.0}}, {"quantity": "reaction energy", "definition": "The energy of the products apart less that of the reactants apart. It's negative where the step releases energy. The surface after was relaxed from this path's end, and may not be in its lowest form.", "eV": {"r²SCAN+rVV10": -0.59, "HSE06-D3(BJ)": -0.22, "rev-vdW-DF2": -0.71, "RPBE": -1.43, "ωB97M-V on a cluster": -0.42}, "agreement": "The slab's 3 methods with dispersion agree on the sign, and span 0.49 eV, or 83% of r²SCAN+rVV10's value. RPBE, without dispersion, has the same sign as r²SCAN+rVV10.", "zero_point_term_to_add_eV": {"r²SCAN+rVV10": 0.2}}, {"quantity": "reaction energy before anything leaves", "definition": "The energy of the path's end less that of the reactants apart.", "eV": {"r²SCAN+rVV10": -0.98, "HSE06-D3(BJ)": -0.84, "rev-vdW-DF2": -1.08, "RPBE": -1.17, "ωB97M-V on a cluster": -0.96}, "agreement": "The slab's 3 methods with dispersion agree on the sign, and span 0.24 eV, or 24% of r²SCAN+rVV10's value. RPBE, without dispersion, has the same sign as r²SCAN+rVV10.", "zero_point_term_to_add_eV": {"r²SCAN+rVV10": 0.2}}, {"quantity": "desorption energy of what leaves", "definition": "The energy of the products apart less that of the path's end. It includes the surface's relaxation afterwards, and no barrier to it was searched for.", "eV": {"r²SCAN+rVV10": 0.39, "HSE06-D3(BJ)": 0.62, "rev-vdW-DF2": 0.37, "RPBE": -0.25, "ωB97M-V on a cluster": 0.55}, "agreement": "The slab's 3 methods with dispersion agree on the sign, and span 0.25 eV, or 64% of r²SCAN+rVV10's value. RPBE, without dispersion, has the opposite sign to r²SCAN+rVV10.", "zero_point_term_to_add_eV": {"r²SCAN+rVV10": 0.0}}], "notes": ["A separate search over sites and conformers found no product of this equation alone that lies more than 0.05 eV below this path's."], "states": {"about": "All of these are r²SCAN+rVV10's, unless a key names another method. An atom's number is its place in the cell, and a bonded neighbour is any atom within about 1.3 times the sum of the covalent radii, which at a saddle can be a mere contact. Energies count from the surface before the step, with any arriving gas far away. Stiff vibrations are the harmonic ones above 1300 cm⁻¹, of the atoms around the reacting bonds alone. Bader's charges are left out where their basins were doubtful, and on a slab with covalent bonds between like atoms, where their signs can mislead. Löwdin's are on another scale, and are too positive by the electrons that their orbitals miss, as their mean shows. Atoms' moments are Hirshfeld's. A slab's gap and edges are those of the whole thin slab at its k-points, surface states and underside included, so they aren't the material's own. Those points omit Γ, so they can overstate even the slab's gap, and serve only to compare states. Where a molecule has no bound empty level, its LUMO is a state of its box. The dipole is the whole cell's, and is positive where its positive end is on top.", "in_order": [{"state": "the surface before the step", "is": "a minimum", "lengths_Å": {"Ge72–Ge46": 2.46}, "bonded_neighbours_Å": {"Ge46": "Ge39 2.45, Ge40 2.45, Ge37 2.45, Ge72 2.46", "Ge72": "Br75 2.32, Br73 2.32, Br74 2.32, Ge46 2.46"}, "loewdin_charges_e": {"Ge46": 0.01, "Ge72": 0.58, "mean of all atoms": 0.03}, "gap_eV": {"r²SCAN+rVV10": 1.48, "HSE06-D3(BJ)": 1.83}, "band_edges_from_the_vacuum_eV": {"r²SCAN+rVV10": {"highest_filled": -5.28, "lowest_empty": -3.8}, "HSE06-D3(BJ)": {"highest_filled": -5.46, "lowest_empty": -3.63}}, "dipole_e_Å": -0.4}, {"state": "the arriving gas", "is": "an atom of H", "bonded_neighbours_Å": {"H76": "none"}, "loewdin_charges_e": {"H76": 0.0, "mean of all atoms": 0.0}, "moments_muB": {"molecule": 1.0, "H76": 1.0}}, {"state": "the path's start", "is": "no minimum, but the outer end of the line along which the etchant was led", "energy_eV": -0.07, "lengths_Å": {"Ge72–H76": 4.13, "Ge72–Ge46": 2.46}}, {"state": "the path's end", "is": "a minimum", "energy_eV": -0.98, "lengths_Å": {"Ge72–H76": 1.52, "Ge72–Ge46": 3.7}, "stiff_vibrations_per_cm": [2147], "bonded_neighbours_Å": {"Ge46": "Ge39 2.43, Ge40 2.44, Ge37 2.44", "Ge72": "H76 1.52, Br74 2.28, Br73 2.29, Br75 2.29", "H76": "Ge72 1.52"}, "loewdin_charges_e": {"Ge46": 0.0, "Ge72": 0.72, "H76": -0.03, "mean of all atoms": 0.03}, "moments_muB": {"cell": 1.0, "Ge46": 0.49}, "gap_eV": {"r²SCAN+rVV10": 0.6, "HSE06-D3(BJ)": 0.94}, "dipole_e_Å": -0.17}, {"state": "the surface after the step", "is": "a minimum", "bonded_neighbours_Å": {"Ge46": "Ge39 2.44, Ge40 2.44, Ge37 2.44"}, "loewdin_charges_e": {"Ge46": 0.02, "mean of all atoms": 0.03}, "moments_muB": {"cell": 1.0, "Ge46": 0.55}, "gap_eV": {"r²SCAN+rVV10": 0.6, "HSE06-D3(BJ)": 0.94}, "band_edges_from_the_vacuum_eV": {"r²SCAN+rVV10": {"highest_filled": -4.7, "lowest_empty": -4.1}, "HSE06-D3(BJ)": {"highest_filled": -4.86, "lowest_empty": -3.92}}, "dipole_e_Å": -0.01}, {"state": "the leaving gas", "is": "a molecule of GeHBr₃", "lengths_Å": {"Ge72–H76": 1.52}, "stiff_vibrations_per_cm": [2168], "bonded_neighbours_Å": {"Ge72": "H76 1.52, Br75 2.28, Br73 2.28, Br74 2.28", "H76": "Ge72 1.52"}, "loewdin_charges_e": {"Ge72": 0.76, "H76": -0.01, "mean of all atoms": 0.05}, "homo_lumo_gap_eV": {"r²SCAN+rVV10": 4.67, "HSE06-D3(BJ)": 5.52}}]}, "structures": {"about": "Positions in Å of the reacting groups and the atoms that hold them, with the vacuum along +z. The minima and saddles are r²SCAN+rVV10's. The slab is periodic in its plane, so two bonded atoms may be printed a cell apart.", "the path's start": "Ge37 1.97 8.10 14.08; Ge39 4.01 4.58 14.08; Ge40 6.03 8.10 14.08; Ge46 4.00 6.92 14.79; Ge72 4.01 6.92 17.24; Br73 5.86 5.85 18.15; Br74 4.01 9.06 18.16; Br75 2.16 5.86 18.16; H76 7.17 8.99 18.91", "the path's end": "Ge37 2.00 8.07 14.07; Ge39 4.00 4.61 14.07; Ge40 6.01 8.07 14.07; Ge46 4.01 6.92 14.85; Ge72 3.89 8.01 18.38; Br73 5.94 6.98 18.40; Br74 3.65 9.23 20.30; Br75 2.27 6.40 18.31; H76 3.78 8.92 17.16"}, "run_times": ["relaxations with the learned potential PET-MAD and D3(BJ) (75 atoms): 40 s on 8 vCPUs (AMD EPYC).", "r²SCAN+rVV10 relaxation, with the learned potential PET-MAD choosing the steps, 8 runs (71 to 76 atoms): 57 to 1,592 s each on 16 vCPUs (AMD EPYC, Intel Xeon, Intel Xeon 6975P-C).", "r²SCAN+rVV10 single point, with a search for lower electronic states, 13 runs (71 to 76 atoms): 157 to 699 s each on 16 vCPUs (AMD EPYC, AMD EPYC 9755, Intel Xeon, Intel Xeon 6975P-C).", "search for the step's paths with the learned potential PET-MAD and D3(BJ) (76 atoms): 544 s on 16 vCPUs (Intel Xeon).", "starts for a second search with the learned potential PET-MAD and D3(BJ) (76 atoms): 78 s on 8 vCPUs (AMD EPYC).", "searches for saddles and their ends with a learned potential, and not DFT (76 atoms): 14 s on one shared H100.", "single points on a second search's paths with the learned potential PET-MAD and D3(BJ) (76 atoms): 40 s on 4 vCPUs (AMD EPYC).", "r²SCAN+rVV10 relaxation of a molecule in the DFT code, with the learned potential PET-MAD choosing the steps, 4 runs (1 to 5 atoms): 18 to 39 s each on 8 vCPUs (AMD EPYC, AMD EPYC 9755).", "r²SCAN+rVV10 single point of a molecule in the DFT code, with a search for lower electronic states, 4 runs (1 to 5 atoms): 30 to 52 s each on 8 vCPUs (AMD EPYC, AMD EPYC 9755).", "r²SCAN+rVV10 search for saddles and their ends in the DFT code, with the learned potential PET-MAD choosing the steps (76 atoms): 5,365 s on 16 vCPUs (AMD EPYC).", "search for the lowest product with the learned potential PET-MAD and D3(BJ) (76 atoms): 96 s on 16 vCPUs (AMD EPYC).", "first guesses at the step's saddles with the learned potential PET-MAD and D3(BJ) (76 atoms): 55 s on 16 vCPUs (Intel Xeon).", "relaxations with a learned potential, and not DFT (71 atoms): 6 s on one shared H100.", "checks of the proposed structures with the learned potential PET-MAD and D3(BJ) (76 atoms): 42 s on 8 vCPUs (AMD EPYC).", "rev-vdW-DF2 single point, with a search for lower electronic states, 3 runs (71 to 76 atoms): 110 to 261 s each on 16 vCPUs (AMD EPYC, Intel Xeon).", "RPBE single point, with a search for lower electronic states, 3 runs (71 to 76 atoms): 95 to 208 s each on 16 vCPUs (AMD EPYC, Intel Xeon).", "HSE06-D3(BJ) single point, with a search for lower electronic states, 2 runs (71 to 76 atoms): 21 to 22 s each on one H100.", "rev-vdW-DF2 single point of a molecule in the DFT code, with a search for lower electronic states, 2 runs (1 to 5 atoms): 11 to 36 s each on 8 vCPUs (AMD EPYC, Intel Xeon).", "RPBE single point of a molecule in the DFT code, with a search for lower electronic states, 2 runs (1 to 5 atoms): 8 to 24 s each on 8 vCPUs (AMD EPYC, Intel Xeon).", "HSE06-D3(BJ) single point of a molecule in the DFT code, with a search for lower electronic states, 2 runs (1 to 5 atoms): 8 to 57 s each on 8 vCPUs (AMD EPYC, Intel Xeon).", "HSE06-D3(BJ) single point, with a search for lower electronic states (75 atoms): 661 s on 16 vCPUs (AMD EPYC).", "rev-vdW-DF2 single points on 4 structures in the DFT code, with a search for lower electronic states (76 atoms): 317 s on 16 vCPUs (AMD EPYC).", "RPBE single points on 4 structures in the DFT code, with a search for lower electronic states (76 atoms): 830 s on 16 vCPUs (Intel Xeon).", "HSE06-D3(BJ) single points on 4 structures in the DFT code, with a search for lower electronic states (76 atoms): 1,532 s on 32 vCPUs (AMD EPYC).", "r²SCAN+rVV10 force constants by finite differences in the DFT code, 8 runs (71 to 76 atoms): 665 to 5,373 s each on 16 vCPUs (AMD EPYC, Intel Xeon, Intel Xeon Platinum 8259CL).", "r²SCAN+rVV10 force constants by finite differences in the DFT code, 2 runs (1 to 5 atoms): 29 to 175 s each on 8 vCPUs (AMD EPYC, AMD EPYC 9755).", "ωB97M-V single point, with a search for lower electronic states (76 atoms): 56 s on one H100.", "search for open lines to the bond with the learned potential PET-MAD and D3(BJ) (76 atoms): 342 s on 16 vCPUs (AMD EPYC).", "r²SCAN+rVV10 search for a direct attack in the DFT code, with the learned potential PET-MAD choosing the steps, 5 runs (76 atoms): 992 to 10,516 s each on 16 vCPUs (AMD EPYC, Intel Xeon).", "rev-vdW-DF2 single points on 3 structures in the DFT code, with a search for lower electronic states (76 atoms): 1,057 s on 16 vCPUs (Intel Xeon).", "RPBE single points on 3 structures in the DFT code, with a search for lower electronic states (76 atoms): 322 s on 16 vCPUs (AMD EPYC).", "HSE06-D3(BJ) single points on 3 structures in the DFT code, with a search for lower electronic states (76 atoms): 66 s on one H100.", "single points of a molecule or a capped cluster in HSE06-D3(BJ), ωB97M-V, r²SCAN+rVV10, in a triple-zeta basis, in the DFT code, 6 runs (1 to 18 atoms): 4 to 74 s each on 8 vCPUs (AMD EPYC, AMD EPYC 9755, Intel Xeon)."]}